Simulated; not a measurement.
{"material": "amorphous Zn₇₄Mg₂₆ oxide", "nominal_atomic_percent": {"Mg": 13.0, "O": 50.0, "Zn": 37.0}, "how_its_cells_were_made": "The learned potential PET-MAD-S 1.6 cooled 6 melts of about 100 atoms (starting temperature 2400 to 2700 K) at 53 to 59 K/ps, with its pressure corrected to DFT's, to 45% of their starting temperature, and then to 300 K in a few ps. VASP, in r²SCAN+rVV10 without spin, then relaxed each glass's atoms and volume at 0 K. Springs kept the hot anions from pairing. So fast a quench leaves more disorder than a real glass has, and the composition may really crystallise or unmix.", "cell": "Number 3 of 6. One cell's values scatter about the glass's.", "atoms_in_the_cell": {"Mg": 13, "O": 50, "Zn": 37}, "structure": {"method": "A learned potential's quench, last relaxed in r²SCAN+rVV10 by our DFT code.", "cubic_cell_side_angstrom": 10.678, "positions_angstrom": {"Mg": [[10.65, 10.35, 0.04], [6.31, 0.92, 10.34], [1.04, 9.23, 4.66], [10.66, 7.37, 7.88], [3.59, 3.18, 0.37], [2.46, 3.62, 3.45], [8.83, 1.69, 8.6], [0.07, 4.41, 4.85], [3.23, 6.64, 4.04], [7.72, 5.49, 6.03], [6.5, 4.2, 9.65], [1.74, 1.32, 4.97], [9.44, 1.89, 5.42]], "O": [[7.57, 4.51, 7.9], [6.16, 4.34, 5.64], [0.67, 4.4, 6.71], [6.04, 6.72, 8.96], [5.3, 1.7, 7.03], [1.33, 1.0, 0.25], [4.82, 7.86, 4.03], [8.1, 1.58, 6.81], [1.94, 4.31, 0.36], [0.72, 2.75, 4.1], [7.03, 5.11, 2.82], [3.24, 2.74, 5.33], [9.34, 7.78, 9.32], [1.13, 5.31, 3.5], [5.92, 2.47, 3.44], [0.24, 8.77, 6.54], [8.05, 5.15, 10.45], [10.01, 6.35, 1.63], [0.38, 1.22, 6.4], [1.1, 8.75, 0.3], [6.45, 0.27, 1.55], [7.34, 7.15, 5.05], [3.22, 2.3, 2.18], [2.74, 10.27, 5.21], [1.64, 6.68, 8.6], [7.44, 2.37, 9.84], [9.19, 9.56, 1.14], [8.82, 0.99, 3.75], [0.73, 0.17, 3.35], [5.1, 4.51, 0.38], [10.19, 3.12, 1.3], [10.13, 3.12, 8.97], [2.34, 9.94, 8.47], [6.69, 7.45, 1.39], [6.85, 9.83, 9.7], [3.51, 7.28, 0.11], [9.22, 6.38, 7.01], [1.99, 7.99, 3.38], [5.78, 10.59, 4.76], [3.53, 10.07, 2.07], [3.84, 4.73, 8.35], [2.38, 2.39, 8.74], [9.9, 8.44, 4.08], [4.72, 8.4, 7.16], [9.86, 0.08, 8.99], [8.9, 3.89, 5.19], [3.48, 6.07, 5.95], [7.54, 9.19, 6.96], [4.45, 1.47, 10.44], [3.94, 4.93, 3.35]], "Zn": [[4.85, 1.71, 5.0], [4.08, 9.62, 3.87], [5.34, 6.59, 0.23], [5.98, 8.66, 8.56], [8.52, 9.42, 8.68], [0.25, 7.05, 3.23], [2.87, 0.7, 9.65], [7.33, 3.67, 4.1], [8.95, 8.15, 5.77], [4.65, 0.98, 1.76], [3.87, 2.85, 7.64], [6.77, 3.02, 6.94], [2.31, 8.29, 9.51], [5.95, 8.37, 5.6], [5.36, 4.17, 2.3], [2.04, 0.68, 2.03], [6.38, 6.92, 3.33], [7.23, 9.24, 0.95], [8.11, 5.98, 1.49], [9.59, 4.53, 7.69], [2.19, 5.41, 7.19], [0.87, 2.79, 10.33], [10.06, 7.82, 0.43], [8.84, 3.43, 0.03], [8.03, 6.38, 8.88], [6.97, 0.77, 3.32], [3.31, 9.62, 6.86], [4.35, 4.46, 5.21], [0.54, 4.81, 1.65], [0.49, 10.36, 7.58], [2.77, 5.62, 9.91], [9.59, 9.97, 2.98], [0.95, 2.66, 7.53], [4.69, 6.34, 7.53], [10.3, 1.91, 2.77], [2.6, 8.4, 1.56], [6.76, 0.24, 6.49]]}}, "density": {"method": "The volume that VASP's r²SCAN+rVV10 gave after the learned potential's quench.", "known_error": "It was 4% from the measured density (root mean square) in 45 oxide glasses and dense films.", "g_per_cm3": 4.82}, "thermal_conductivity": {"method": "Calculated by the harmonic theory of Allen and Feldman, in r²SCAN+rVV10 without spin, by our plane-wave PAW DFT code. That relaxed the cell's atoms again at its volume, to 0.003 eV/Å, and found its force constants by perturbation theory, at 500 eV and Γ. They were interpolated to 4×4×4 wavevectors, with the long-ranged forces of the Born charges. A mode's diffusivity sums its couplings to the others by the heat flux, and we gave that sum's delta function a Gaussian's standard deviation of 1 meV, which is four spacings of the lower half of the modes. The modes have Bose–Einstein statistics, and the structure is frozen at every temperature. Anharmonicity, the long free paths of sound waves, any electrons' heat and a film's interfaces are left out.", "known_error": "It usually reads low, and it failed its check on films. For about 55 bulk oxide glasses at room temperature, it gave a median 0.8 of the measured value, and 0.65 to 1.1 for eight in ten. About a quarter of those were measured as diffusivities, which we multiplied by our own heat capacities. For 19 oxide and nitride films the median was 0.8 too, but that range was 0.5 to 1.6, and it predicted the changes between one laboratory's films no better than assuming none. In–Zn and In–Ga–Zn oxides read 0.45 to 0.75, and no oxide of Hf or Zr could be checked. Other temperatures are nearly unchecked, and the cold values can be much lower still, as Si₃N₄'s was at 100 K.", "at_300_k_w_per_m_k": 0.82, "along_x_y_and_z_at_300_k_w_per_m_k": [0.834, 0.852, 0.776], "by_temperature_w_per_m_k": {"100 K": 0.464, "150 K": 0.609, "200 K": 0.708, "250 K": 0.775, "300 K": 0.82, "400 K": 0.875, "500 K": 0.904, "600 K": 0.921}}, "dielectric_response": {"method": "Perturbation theory in r²SCAN+rVV10 by our DFT code, on a shifted 2×2×2 mesh, with the ions' part from the harmonic modes at Γ. One soft mode can dominate that part in a cell.", "known_error": "These weren't themselves checked against measurements. In 356 oxide cells both constants were a median 2% above those of a method in VASP, whose static constant erred by about 25% against measured oxides. That one was 1.6 to 1.8 times too high for five of nine films with much La or Zr, and only 0.4 to 0.6 of the four highest measured constants, those of Nb₂O₅, SrTa₂O₆, LaLuO₃ and a bismuth borate.", "electronic_dielectric_constant": 3.85, "static_dielectric_constant": 11.8, "mean_born_charges_e": {"Mg": 1.97, "O": -2.0, "Zn": 2.01}}, "run_times": ["r²SCAN+rVV10 relaxation, perturbation theory with a field and Allen–Feldman sums in our DFT code (100 atoms): 548 s on 16 vCPUs (AMD EPYC)."]}